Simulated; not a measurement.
{"formula": "Ba6BiP3", "space_group": "P2_1/m", "property": "large polarons", "method": {"name": "r²SCAN+rVV10, by Fröhlich's model and Feynman's solution of it, from the band masses, the Born charges and the vibrations at Γ, with the response to a field in r²SCAN", "program": "dft", "known_error": "In our tests on six simple semiconductors and halides, the electrons' coupling lay within 20% of the value that follows from measurements in five (listed by Devreese, arXiv:cond-mat/0004497) and was half of it in CuCl (whose measured phonon we took from memory), and holes, edges of d or f bands and compounds of Pb, Bi or Po weren't tested."}, "notes": ["Spin–orbit coupling is left out. Where an edge is made of the levels of Bi, other than s levels, it can change that carrier's mass severalfold, and the other values change with the mass.", "Masses are in electron masses, at the polar phonons' energy from each band edge, and α is the Fröhlich coupling. The model leaves out short-range forces, which can trap a carrier whatever its α.", "Here k is in the reciprocal vectors of the cell that is given.", "The remaining notes are on the crystal's structure and ground state.", "Without spin–orbit coupling, the gap in r²SCAN+rVV10 of a compound of Pb, Bi or Po can be far wider than the real one, as it is in PbTe and Bi₂Te₃.", "With spin–orbit coupling a gap in r²SCAN+rVV10 is usually too narrow, so it needn't be nearer the real one than the gap without."], "caution": "Some of these results are doubtful; see the notes after them.", "values": {"electron_frohlich_coupling": 1.29, "electron_polaron_binding_meV": 29, "electron_polaron_mass_m_e": 0.66, "hole_frohlich_coupling": 1.42, "hole_polaron_binding_meV": 32, "hole_polaron_mass_m_e": 0.65, "mean_longitudinal_polar_phonon_meV": 22}, "structure": {"cell": {"a": 12.933, "b": 4.862, "c": 13.396, "beta": 107.54}, "sites": [["Ba", "2e", 0.0304, 0.25, 0.3985], ["Ba", "2e", 0.1053, 0.25, 0.9461], ["Ba", "2e", 0.377, 0.25, 0.5454], ["Ba", "2e", 0.5799, 0.25, 0.9125], ["Ba", "2e", 0.7031, 0.25, 0.2414], ["Ba", "2e", 0.7829, 0.25, 0.7282], ["Bi", "2e", 0.4377, 0.25, 0.2985], ["P", "2e", 0.0415, 0.25, 0.1688], ["P", "2e", 0.3374, 0.25, 0.911], ["P", "2e", 0.8169, 0.25, 0.4945]], "relaxed_in": "r²SCAN+rVV10", "starting_structure": "a calculated one from the Alexandria database"}, "ground_state": {"method": "r²SCAN+rVV10", "program": "dft", "energy_above_hull_meV_per_atom": 18, "magnetic_order": "none"}, "notes_on_the_results": {"notes": ["ε∞ is 7.72 and ε₀ is 16.4, and 1/ε∞ − 1/ε₀, as a mean over directions, is 0.0684. The longitudinal polar modes that screen most lie between 10 and 30 meV.", "Electrons, at Γ: the conductivity mass is 0.51, and α uses ⟨√m⟩² = 0.54. Summed over the polar modes, α is 1.29, and with a mean phonon of 22 meV the length √(ħ/2mω) is 17.8 Å. The polaron is bound by 29.0 meV, and its mass is 0.66. With the band's anisotropy, the coupling is taken to add to the polaron's mass as α = 1.44 would in a round band. By direction and band, the masses run from about 0.28 to 1.1 or more, so one mass stands for them only roughly. Another valley at a point near k = (0.5, 0.39, 0), 0.10 eV further from the gap, is left out.", "Holes, at Γ: the conductivity mass is 0.44, and α uses ⟨√m⟩² = 0.66. Summed over the polar modes, α is 1.42, and with a mean phonon of 22 meV the length √(ħ/2mω) is 16.2 Å. The polaron is bound by 32.0 meV, and its mass is 0.65. With the band's anisotropy, the coupling is taken to add to the polaron's mass as α = 2.09 would in a round band. By direction and band, the masses run from about 0.17 to 2.3 or more, so one mass stands for them only roughly.", "With so narrow a calculated gap, ε∞ and a light band's mass can be far off, and the polarons' values with them."]}, "run_times": {"this_property": ["r²SCAN+rVV10 finite-difference Γ-point phonons with their ground state (20 atoms, 48 k-points): 8.8 min on 16 vCPUs (Intel Xeon).", "r²SCAN DFPT permittivity and Born charges with their ground state (20 atoms, 48 k-points, 144-point k-mesh for the density and further k-points of its own for the field's response): 15 min on 16 vCPUs (Intel Xeon).", "r²SCAN+rVV10 single point with band energies, 4 runs (20 atoms, 36 k-points): from 13 s (bands at 8 k-points) to 51 s (bands at 105 k-points) on 16 vCPUs (Intel Xeon), summing to 95 s.", "Together these used 6.8 vCPU-hours."]}}